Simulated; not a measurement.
{"formula": "CsGeBrF2", "space_group": "P2_1/m", "property": "orbital make-up of the electronic states", "method": {"name": "r²SCAN+rVV10, with Löwdin's projections of the states", "program": "our DFT code", "known_error": "In our tests on 61 crystals, our DFT code and VASP agreed within 0.05 eV on a centre and 1 point on a share nine times in ten, but another choice of orbitals often changes a share by 10 to 60% of itself, and typically moves a centre by 0.1 eV, or by 0.3 for an early metal's d and 0.7 for a metal's p."}, "notes": ["Our DFT code projects the states on free atoms' orbitals, made orthogonal by Löwdin's method, and our own script averages over energy, so counts and shares are approximate.", "A shell's centre is the mean energy of the middle 80% of its filled states, over all its element's atoms, and its marks are the means around their 10% and 90% points. Its count includes its share of the bonds, so a formally empty shell has one too.", "What a shell has below the lowest energy that is counted, as in the 2s bands of N, O and F, is left out, so its count can be short.", "Energies are from the valence-band top, and states are counted down to −12 eV, or −17 for Cs 5p and Ge 4s. A shell may have gaps between its marks, so its centre is a mean and needn't be a level. Weight in a distant band can pull a mark far out, and the centre too.", "The shares of the highest filled and the lowest empty state are means over any states that are degenerate with them. Those within 0.3 eV can differ, since a flatter band nearby can outweigh that state.", "The rest of the states lies in shells that aren't named, such as most elements' outer s, or in no orbital, as between the atoms. Most metals' empty p shells aren't projected on, so their neighbours' counts and shares take in part of that weight.", "The empty d shell of Cs isn't projected on, so the other atoms' shares take in part of that weight.", "These states are calculated without spin–orbit coupling, which would split Br 4p and Cs 5p.", "The remaining notes are on the crystal's structure and ground state.", "The gap of a halide in r²SCAN+rVV10 is typically 25 to 35% too narrow, by our tests."], "values": {"filled_shells": {"Cs 5p": {"electrons_per_atom": 6.0, "centre_eV": -6.71, "lower_mark_eV": -6.9, "upper_mark_eV": -5.8}, "Ge 4s": {"electrons_per_atom": 1.6, "centre_eV": -4.61, "lower_mark_eV": -7.8, "upper_mark_eV": -0.3}, "Ge 4p": {"electrons_per_atom": 1.2, "centre_eV": -2.95, "lower_mark_eV": -5.1, "upper_mark_eV": -0.2}, "Br 4p": {"electrons_per_atom": 5.5, "centre_eV": -1.49, "lower_mark_eV": -3.4, "upper_mark_eV": -0.6}, "F 2p": {"electrons_per_atom": 5.6, "centre_eV": -4.02, "lower_mark_eV": -6.4, "upper_mark_eV": -2.7}}, "shares_within_0.3_eV_of_the_valence_band_top_percent": {"Br 4p": 41, "Ge 4s": 26, "Ge 4p": 20, "F 2p": 10, "the rest": 2}, "shares_within_0.3_eV_of_the_conduction_band_bottom_percent": {"Ge 4p": 74, "F 2p": 7, "Br 4p": 6, "the rest": 12}, "shares_of_the_highest_filled_state_percent": {"Br 4p": 44, "Ge 4s": 25, "Ge 4p": 20, "F 2p": 9, "the rest": 1}, "shares_of_the_lowest_empty_state_percent": {"Ge 4p": 76, "F 2p": 7, "Br 4p": 6, "the rest": 12}}, "structure": {"cell": {"a": 5.824, "b": 6.508, "c": 7.708, "beta": 112.05}, "sites": [["Cs", "2e", 0.1869, 0.25, 0.3459], ["Ge", "2e", 0.3483, 0.25, 0.8883], ["Br", "2e", 0.7682, 0.25, 0.8445], ["F", "4f", 0.2325, 0.048, 0.7123]], "relaxed_in": "r²SCAN+rVV10", "starting_structure": "a calculated one, made by putting other elements into a structure from the Materials Project or the Crystallography Open Database and relaxing it with the learned potential PET-OMat"}, "ground_state": {"method": "r²SCAN+rVV10", "program": "our DFT code", "energy_above_hull_meV_per_atom": 75, "magnetic_order": "none"}, "notes_on_the_results": {"notes": ["The highest energy at which Cs 5p holds most of the states is −6.43 eV, and the next band begins 1.40 eV above that."]}, "run_times": {"this_property": ["Our DFT code, r²SCAN+rVV10 single point with density of states (10 atoms, 80 k-points, 792-point k-mesh for the density of states): 31 s on 16 vCPUs (Intel Xeon)."]}}